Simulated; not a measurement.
{"formula": "CaAlO(BO3)", "space_group": "Ccc2", "property": "point defect", "of": {"defect": "Al on B's site"}, "method": {"name": "DD-RSH-CAM supercell at one k-point, with the atoms held where r²SCAN left them after a search in PBEsol, and corrected for its size", "program": "VASP 6.6.1, with our DFT code for the band gap and the permittivities, and pydefect 0.10.1 for the correction", "known_error": "This sort of defect wasn't checked systematically, but donors' levels deeper than 0.1 eV were 0.4 eV from measured ones on average, and anion vacancies' 0.2 eV."}, "notes": ["Charges from +2 to −2 were calculated, in a supercell of 84 atoms whose images lie 10.1 Å apart. There, at one mean-value k-point, away from Γ, VASP relaxed 17 defect structures with PBEsol, and then, with r²SCAN, the best at each charge that the defect held. A relaxation stops, often at its first step in the second functional, once it is predicted to gain under 4 meV more in the first or 8 meV in the second, and that gain is counted. One that runs out of steps may have up to 50 meV left. The size correction (after Kumagai and Oba) uses a static permittivity of 5.4 to 8.5 by axis.", "An electron that might trap itself beside it wasn't sought. This Al has its usual valence at a charge of 0, so at −2 the last electrons may be trapped on the host's atoms beside it. This Al has no valence electron left to give once the defect's charge is 0, so at +2 the further holes are on the host's atoms. Only the nearest neighbours are listed, so longer bonds may be left out.", "The remaining notes are on the crystal's structure and ground state.", "The gap in r²SCAN is typically 20 to 30% too narrow, by our tests."], "caution": "Some of these results are doubtful; see the notes after them.", "structure": {"cell": {"a": 8.259, "b": 15.232, "c": 5.751}, "sites": [["Ca", "8d", 0.1426, 0.093, 0], ["Al", "8d", 0.0136, 0.294, 0.2713], ["B", "8d", 0.2368, 0.39, 0.5342], ["O", "8d", 0.0316, 0.2332, 0.018], ["O", "8d", 0.131, 0.0579, 0.5632], ["O", "8d", 0.1511, 0.3671, 0.7316], ["O", "8d", 0.1881, 0.3611, 0.3169]], "relaxed_in": "r²SCAN", "starting_structure": "a measured one from the Crystallography Open Database"}, "values": {"host_band_gap_eV": 9.24, "stable_charges": [2, 0, -1, -2], "further_charges_may_be_stable": true, "transition_levels": [{"charges": "+2/0", "above_valence_band_eV": 2.41, "below_conduction_band_eV": 6.82}, {"charges": "0/-1", "above_valence_band_eV": 8.33, "below_conduction_band_eV": 0.91}, {"charges": "-1/-2", "above_valence_band_eV": 8.77, "below_conduction_band_eV": 0.47}]}, "ground_state": {"method": "r²SCAN", "program": "our DFT code", "energy_above_hull_meV_per_atom": 10, "magnetic_order": "none"}, "notes_on_the_results": {"notes": ["VASP then ran DD-RSH-CAM on six of the defect's structures and on the perfect cell, with the atoms held. Those are the states that were stable in r²SCAN or might become so, and the hybrid hasn't tested any other charge. The valence-band top is the perfect cell's highest level, moved by r²SCAN's step from its k-point to the true top, and the gap of 9.2 eV is DD-RSH-CAM's by our DFT code. DD-RSH-CAM's share of exact exchange falls from 100% at short range to 39% at long range, which is the inverse of the crystal's electronic permittivity, and is half way between at 0.3 Å.", "As the Fermi level rises through the gap, the defect's charge goes from +2 to 0, then −1, then −2. (+2/0) lies 2.41 eV above the valence-band top and 6.82 eV below the conduction-band bottom. It takes more than one electron at once, but there the charge +1 lies 0.03 eV higher, so near that a negative U isn't shown. (0/−1) lies 8.33 eV above the valence-band top and 0.91 eV below the conduction-band bottom. (−1/−2) lies 8.77 eV above the valence-band top and 0.47 eV below the conduction-band bottom.", "Counting from the valence-band top, the study from r²SCAN's energies, in HSE06's gap of 6.6 eV, has (+1/0) at 1.51 eV; (0/−1) at 6.29 eV. That puts (+1/0) 5.08 eV and (0/−1) 0.30 eV below HSE06's conduction-band bottom. That study's energy at a charge of +1 isn't plain r²SCAN's, whose self-interaction tends to spread a carrier. The trapped hole's energy is taken from its orbital, as calculated in the same structure without that carrier.", "At a charge of 0, it has 4 O at 1.70 to 1.92 Å, where B had 3 O at 1.38 Å, and lies 0.7 Å off the site. At a charge of −1, with one unpaired electron and 44% of the atoms' spin on one Al, it has 3 O at 1.74 Å, where B had 3 O at 1.38 Å, and lies 0.7 Å off the site. At a charge of −2, it has 3 O at 1.80 Å, where B had 3 O at 1.38 Å, and lies 0.9 Å off the site. At a charge of +2, it has 4 O at 1.67 to 1.80 Å, where B had 3 O at 1.38 Å, and lies 0.9 Å off the site, and one Al atom has moved 1.0 Å away from the defect's site, and two O have formed a bond of 1.57 Å.", "At a charge of +1, DD-RSH-CAM leaves a force of 1.3 eV/Å, net of any in the perfect cell, on an atom of a localised state that misses being stable by 0.03 eV, so that state might gain up to some tenths of an eV by relaxing. With self-interaction taken out, the study in r²SCAN traps a hole 1.51 eV from the valence-band top, at a charge of +1. Methods can differ by half an eV or more on such a carrier, even on one structure.", "In the study in r²SCAN, the last hole at a charge of +2 is bound hardly more deeply, if at all, than one that traps itself in the perfect crystal, which gains 1.17 eV with its self-interaction avoided. So it may belong or pass to the host, and that charge may not be stable. In our tests on nine oxides of Zn, Cd or main-group metals, DD-RSH-CAM's gap was always wider than the measured one, by 0.7 eV on average. So this gap may be too wide, and levels may lie nearer one edge or both than is given."]}, "run_times": {"this_property": ["Our DFT code, r²SCAN DFPT permittivity and Born charges with their ground state (28 atoms, 24 k-points, further k-points of its own for the field's response): 17 s on 16 vCPUs (AMD EPYC).", "Our DFT code, RPA@r²SCAN dielectric matrix at one q-point with its ground state (28 atoms, 2 k-points, 1,509 empty bands, 150 eV screening cutoff): 45 s on 16 vCPUs (AMD EPYC).", "Our DFT code, DD-RSH-CAM single point (28 atoms, 24 k-points): 96 s on 16 vCPUs (AMD EPYC).", "Our DFT code, r²SCAN single point (28 atoms, 24 k-points): 9 s on 4 vCPUs (AMD EPYC).", "Our DFT code, HSE06 single point (28 atoms, 24 k-points): 47 s on 16 vCPUs (AMD EPYC).", "Our DFT code, r²SCAN single point with band energies (28 atoms, 48 k-points, bands at 4 k-points): 24 s on 4 vCPUs (AMD EPYC).", "Our DFT code, r²SCAN DFPT Γ-point phonons, permittivity and Born charges with their ground state (28 atoms, 24 k-points, further k-points of its own for the field's response): 74 s on 16 vCPUs (AMD EPYC).", "pydefect, finite-size charge corrections, 28 runs: 2 to 6 s each on 4 vCPUs (AMD EPYC), summing to 72 s.", "Its runs, timed or not, include those on the perfect crystal, and the semilocal search for the defect's structures."]}}